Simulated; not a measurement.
{"formula": "C6H14S2Te", "space_group": "P-1", "property": "band gap", "method": {"name": "HSE06, without phonons or spin–orbit coupling, but for the values that name the coupling", "program": "dft", "known_error": ""}, "notes": ["The change that spin–orbit coupling makes to the gap is from HSE06 made self-consistent with it.", "Coordinates of k are in the reciprocal axes of the conventional cell."], "structure": {"cell": {"a": 8.387, "b": 8.541, "c": 8.639, "alpha": 85.19, "beta": 65.39, "gamma": 60.73}, "sites": [["C", "2i", 0.0663, 0.2156, 0.0233], ["C", "2i", 0.1516, 0.7537, 0.4972], ["C", "2i", 0.1976, 0.0477, 0.732], ["C", "2i", 0.2087, 0.1762, 0.8339], ["C", "2i", 0.2467, 0.5821, 0.3764], ["C", "2i", 0.2547, 0.4229, 0.4729], ["H", "2i", -0.0081, 0.7976, 0.5796], ["H", "2i", 0.0891, 0.7212, 0.9625], ["H", "2i", 0.0414, 0.1042, 0.75], ["H", "2i", 0.0742, 0.3088, 0.0953], ["H", "2i", 0.1001, 0.091, 0.0805], ["H", "2i", 0.1025, 0.4622, 0.5724], ["H", "2i", 0.1592, 0.8638, 0.4268], ["H", "2i", 0.1654, 0.6043, 0.2978], ["H", "2i", 0.1747, 0.3032, 0.7806], ["H", "2i", 0.2429, 0.9164, 0.7783], ["H", "2i", 0.2287, 0.729, 0.5796], ["H", "2i", 0.2948, 0.0246, 0.5943], ["H", "2i", 0.3082, 0.3027, 0.3881], ["H", "2i", 0.3539, 0.3875, 0.5367], ["Te", "2i", 0.4991, 0.7405, 0.0399], ["S", "2i", 0.4791, 0.0671, 0.7889], ["S", "2i", 0.4883, 0.4915, 0.7768]], "relaxed_in": "r²SCAN+rVV10", "starting_structure": "a measured one from the Crystallography Open Database"}, "values": {"band_gap_eV": 3.68, "gap_type": "indirect", "valence_top_at": "zone-boundary point k = (0.5, 0.5, 0)", "conduction_bottom_at": "zone-boundary point k = (0, 0, 0.5)", "least_direct_gap_eV": 3.78, "least_direct_gap_at": "zone-boundary point k = (0, 0, 0.5)", "band_gap_with_spin_orbit_eV": 3.64, "least_direct_gap_with_spin_orbit_eV": 3.75}, "ground_state": {"method": "r²SCAN+rVV10", "program": "dft", "energy_above_hull_meV_per_atom": 37, "band_gap_eV": 2.94, "band_gap_with_spin_orbit_eV": 2.91, "magnetic_order": "none"}, "notes_on_the_results": {"notes": ["The remaining notes are on the crystal's structure and ground state.", "Its volume ends 6% smaller than in the measured structure from which it began. The calculation leaves out thermal and zero-point expansion."]}, "run_times": {"this_property": ["HSE06 single point with band energies (46 atoms, 3×3×3 k-mesh, bands at 7 k-points): 23 s on 32 vCPUs (AMD EPYC).", "HSE06 single point with band energies (46 atoms, 8 k-points, bands at 1 k-point): 17 s on 16 vCPUs (AMD EPYC).", "HSE06+SOC single point with band energies (46 atoms, 8 k-points, bands at 1 k-point): 1.7 min on 32 vCPUs (Intel Xeon).", "Together these used 71 vCPU-minutes."]}}